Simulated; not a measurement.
{"step": "Al(N(CH3)2)(CH3O)* → Al(N(CH3)2)* + CH3O*", "face": "Al₃Ta(110)", "about": "Part of a network of reactions for the thermal atomic layer deposition of Al3Ta on itself. The slab was cut from the crystal at rev-vdW-DF2's lattice (a = 3.846, c = 8.550 Å), and is 8.1 Å thick, with its lowest 57% of atoms held and Al outermost. In rev-vdW-DF2 it had the lowest surface energy of 23 endings of 9 low-index faces that aren't polar, each in its smallest cell, at chemical potentials midway between those of the film's equilibria with its two neighbouring solids. In rev-vdW-DF2's tests of this slab with Cl, CO and an adatom, a finer k-mesh than the energies' moved an energy of adsorption by up to 0.01 eV (0.7%), a wider cell (where the site was the same) by 0.01 eV (0.6%), and more held layers by 0.04 eV (2.3%), where the percentages are of those energies' mean size.", "method": "Plane-wave PAW DFT in our DFT code. rev-vdW-DF2 made the structures and vibrations, from starts that learned potentials proposed, and r²SCAN+rVV10, optB88-vdW and RPBE are single points on those structures. optB88-vdW is close kin to rev-vdW-DF2, so their agreement shows little, and RPBE has no dispersion, so it binds large fragments too weakly. A star marks what is adsorbed. Each fragment is alone in its cell on a clean face, where a film that grows is crowded and rough. Energies are electronic, with no zero-point energy unless they say so. The slab is Al66Ta18, with its lowest 48 atoms held, in a cell of 1.40 nm² by 25 Å, with a dipole correction. Its k-mesh is 2×2 shifted for structures and 3×3 for energies, which are extrapolated from a Gaussian smearing of 0.2 eV. Each energy had a search for lower electronic states. rev-vdW-DF2's also tested for a magnet, and the other methods have spin only where it found one. Wavenumbers are with the slab held still, so by the reduced mass the stretch of a bond to one of its atoms is too low, by up to about half where that atom is much the lighter. Reactants and products are each at their lowest found, and apart, from runs that aren't among those timed here. Atoms count as bonded within 1.22 times the sum of their covalent radii plus 0.1 Å, and hollows of different stacking aren't told apart.", "search": "The learned potential PET-MAD began 18 scans and 40 guesses with the bonds half made, and refined the lowest, which it also tried at 24 other places. Another learned potential climbed from 32 copies of the lowest tops. DFT tried 2 of the lowest paths, and a lower one may exist. Moves between sites and conformers are taken to be faster than the step. One calculator jumped between all these structures, which is the likely cause of any warning on its trajectory's energy.", "known_errors": ["Against 15 barriers of small molecules on Ru, Rh, Ir and NiAl, derived from measurements (three are those of functionals that match molecular beams, one of them RPBE), the mean absolute error was 0.41 eV (46% of the mean size) in rev-vdW-DF2, 0.50 (55%) in r²SCAN+rVV10, 0.35 (39%) in optB88-vdW and 0.16 (18%) in RPBE. On average rev-vdW-DF2 put the 7 from the gas 0.56 eV (77%) too low, the 5 splittings on the surface 0.29 eV (31%) too low and the 3 recombinations 0.28 eV (22%) too high. In rev-vdW-DF2, 29 differences between them of over 0.2 eV (0.87 on average) were 58% off, and 86% had the right sign. So rev-vdW-DF2 missed our pass mark (0.2 eV and 25%, with differences under 50% off and 85% right in sign). RPBE met it. Trends between faces are barely tested. No measured case had a halogen, a precursor or a large ligand, or was on Mo or a silicide.", "In all 26 whole reactions that were checked against tabulated enthalpies (of metal halides, carbonyls and RuO₄), all four methods put the way from the gaseous precursor to the film too far uphill, by a mean 1.6 to 1.9 eV a molecule (47% to 57% of the mean size). Their spread doesn't show this error, and how it's shared among the steps is unknown.", "A random 162 steps were searched again on PET-MAD alone, about three times as hard and from another seed. In rev-vdW-DF2 its top was over 0.1 eV lower (about 14% of a typical barrier) in 24, and that much higher in 11. Only 10 of the lower ones were converged saddles that lead to the products, and those were at most 0.5 eV lower.", "As a test of the program alone, VASP made r²SCAN+rVV10 single points on the same structures for 1099 steps of smaller fragments without spin. Its barriers differed from our DFT code's by a mean 0.004 eV (0.6% of their mean size), and by at most 0.03."], "outcome": "The top is a saddle that was converged on DFT's forces, with a negative curvature along its mode. DFT relaxations from its two sides gave the structures before and after it. Those could stop at 0.05 eV/Å, so either may be a shelf and no true minimum.", "top_above_the_reactants_eV": {"rev-vdW-DF2": 0.57, "r²SCAN+rVV10": 0.73, "optB88-vdW": 0.59, "RPBE": 0.69, "range": "0.16 eV, 25% of their mean size (0.16 eV without RPBE)"}, "reaction_energy_eV": {"rev-vdW-DF2": 0.52, "r²SCAN+rVV10": 0.61, "optB88-vdW": 0.52, "RPBE": 0.56, "range": "0.09 eV, 16% of their mean size (0.09 eV without RPBE)", "signs": "agree"}, "rates": {"about": "By transition-state theory, at kT/h over the highest in free energy of the top and the two sides, with no tunnelling, diffusion or count of equivalent paths. Where two fragments meet, a constant is per site, and is to be multiplied by both coverages. The adsorbate's atoms vibrate harmonically on a rigid slab, with imaginary modes and those under 50 cm⁻¹ raised to that, which understates the entropy of what is loosely bound.", "°C": [200, 300, 400], "forward": {"rev-vdW-DF2_zero_point_change_to_the_top_eV": -0.03, "rev-vdW-DF2_prefactor_over_the_top_at_300_°C_per_s": "1.6e+12", "log10_rate_constant_per_s": {"rev-vdW-DF2": [6.4, 7.4, 8.1], "r²SCAN+rVV10": [4.8, 6.1, 7.0], "optB88-vdW": [6.2, 7.3, 8.0], "RPBE": [5.1, 6.4, 7.2], "range": [1.6, 1.3, 1.1], "range_without_RPBE": [1.6, 1.3, 1.1]}}, "backward": {"rev-vdW-DF2_zero_point_change_to_the_top_eV": -0.02, "rev-vdW-DF2_prefactor_over_the_top_at_300_°C_per_s": "2.2e+12", "log10_rate_constant_per_s": {"rev-vdW-DF2": [12.0, 12.1, 12.1], "r²SCAN+rVV10": [11.3, 11.5, 11.6], "optB88-vdW": [11.8, 11.9, 12.0], "RPBE": [11.2, 11.4, 11.6], "range": [0.8, 0.7, 0.5], "range_without_RPBE": [0.7, 0.6, 0.5]}}}, "in_rev-vdW-DF2": {"apart": {"Al(N(CH3)2)(CH3O)*": "Al to 4 Al and 1 Ta; N to 1 Al; O to 1 Al", "Al(N(CH3)2)*": "Al to 4 Al and 1 Ta; N to 1 Al", "CH3O*": "O to 2 Al"}, "along_the_path": {"before": {"eV_against_the_top_on_the_structures_mesh": -0.56, "parting_Al1–O15_Å": 1.83, "bonded": "Al to 3 Al and 1 Ta; N to 1 Al; O to 1 Al"}, "top": {"eV_against_the_top_on_the_structures_mesh": 0.0, "parting_Al1–O15_Å": 2.48, "bonded": "Al to 4 Al and 1 Ta; N to 1 Al; O to 2 Al"}, "after": {"eV_against_the_top_on_the_structures_mesh": -0.01, "parting_Al1–O15_Å": 2.79, "bonded": "Al to 3 Al and 1 Ta; N to 1 Al; O to 2 Al"}}, "at_the_top": {"bonds_to_the_slab_Å": {"Al1–Al(s)": [2.59, 2.7, 2.97, 3.17], "Al1–Ta(s)": [2.65], "N6–Al(s)": [2.09], "O15–Al(s)": [1.99, 2.02]}, "own_bonds_Å": {"Al1–N6": 1.97, "C2–N6": 1.48, "N6–C7": 1.48, "C11–O15": 1.46}, "bader_charge_e": -1.0, "bader_charges_e": {"Al1": 0.89, "C2": 0.29, "N6": -1.49, "C7": 0.29, "C11": 0.41, "O15": -1.45}, "work_function_eV": {"clean": 4.01, "with_it": 3.45}, "d_band_centre_of_the_bonded_atoms_when_clean_eV": 0.47, "largest_move_of_a_slab_atom_Å": 0.17, "wavenumbers_cm-1": "43i 91 99 107 112 126 175 183 226 231 238 254 268 287 305 330 389 498 887 904 1016 1071 1097 1123 1131 1131 1201 1379 1399 1404 1413 1429 1434 1435 1436 1450 2880 2894 2916 2932 2950 2965 2994 2997 3016", "structure_Å": "Al1 0.00 0.00 1.30; C2 2.61 -0.38 2.63; H3 2.95 0.39 1.92; H4 2.38 0.11 3.60; H5 3.45 -1.08 2.81; N6 1.43 -1.09 2.11; C7 1.04 -2.14 3.07; H8 0.86 -1.71 4.07; H9 1.84 -2.90 3.16; H10 0.12 -2.64 2.73; C11 0.26 3.44 2.59; H12 -0.73 3.44 3.07; H13 0.46 4.44 2.16; H14 1.04 3.18 3.31; O15 0.26 2.45 1.52; Ta(s) 0.23 0.31 -1.32; Al(s) -1.15 2.44 0.06; Al(s) 1.63 -1.83 0.17; Al(s) 1.60 2.44 0.05; Al(s) -1.24 -1.92 0.08"}}, "run_times": ["a search for a fragment's poses with the learned potential PET-MAD (99 atoms): 862 s on 16 vCPUs (Intel Xeon).", "a search for a step's saddles with the learned potential PET-MAD (99 atoms): 995 s on 16 vCPUs (AMD EPYC).", "rev-vdW-DF2 search for a saddle and its ends in our DFT code, with the learned potential PET-MAD choosing the steps (99 atoms): 947 s on 16 vCPUs (Intel Xeon).", "rev-vdW-DF2 relaxation of a slab in our DFT code (84 atoms): 35 s on 16 vCPUs (AMD EPYC).", "rev-vdW-DF2 single point on a slab in our DFT code, with a search for lower electronic states, 3 runs (84 to 99 atoms): 18 to 269 s each on 16 vCPUs (AMD EPYC).", "r²SCAN+rVV10 single point on a slab in our DFT code, with a search for lower electronic states, 2 runs (84 to 99 atoms): 126 to 286 s each on 16 vCPUs (AMD EPYC, Intel Xeon).", "optB88-vdW single point on a slab in our DFT code, with a search for lower electronic states, 2 runs (84 to 99 atoms): 29 to 53 s each on 16 vCPUs (AMD EPYC).", "RPBE single point on a slab in our DFT code, with a search for lower electronic states, 2 runs (84 to 99 atoms): 28 to 66 s each on 16 vCPUs (AMD EPYC, Intel Xeon).", "searches for saddles and their ends with a learned potential, and not DFT (99 atoms): 10 s on one shared H100.", "rev-vdW-DF2 force constants of an adsorbate by finite differences in our DFT code, 3 runs (99 atoms): 468 to 559 s each on 16 vCPUs (AMD EPYC)."]}